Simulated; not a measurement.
{"formula": "Hf2ON2", "space_group": "P1", "property": "effective masses", "method": {"name": "r²SCAN without spin–orbit coupling or phonons, as the bare bands' conductivity masses, averaged over each edge's carriers at 300 K", "program": "The DFT code and BoltzTraP2 26.3.1", "known_error": "In our tests against HSE06 with spin–orbit coupling, r²SCAN's mean masses were 8% off for the electrons of 12 semiconductors and 13% off for the holes of nine, which were mostly too light."}, "notes": ["A carrier's mass is the harmonic mean over directions.", "The distance to the next band is the least at one k-point, among the states within 0.1 eV of the edge.", "Coordinates of k are in the reciprocal axes of the conventional cell.", "The remaining notes are on the crystal's structure and ground state.", "The gap in r²SCAN is typically 20 to 30% too narrow, by our tests."], "caution": "The crystal's structure or ground state is in some doubt; see the notes after the results.", "structure": {"cell": {"a": 8.685, "b": 8.695, "c": 8.713, "alpha": 109.42, "beta": 109.41, "gamma": 109.45}, "sites": [["Hf", "1a", 0, 0, 0], ["Hf", "1a", 0.0088, 0.5004, 0.5115], ["Hf", "1a", 0.035, 0.3192, 0.7865], ["Hf", "1a", 0.2086, 0.0257, 0.7493], ["Hf", "1a", 0.2379, 0.7765, 0.0259], ["Hf", "1a", 0.248, 0.2856, 0.5373], ["Hf", "1a", 0.2938, 0.5398, 0.3222], ["Hf", "1a", 0.4663, 0.2545, 0.2869], ["Hf", "1a", 0.4872, 0.0717, 0.5678], ["Hf", "1a", 0.5033, 0.5752, 0.0769], ["Hf", "1a", 0.5313, 0.8235, 0.7955], ["Hf", "1a", 0.7201, 0.0291, 0.2481], ["Hf", "1a", 0.74, 0.2771, 0.029], ["Hf", "1a", 0.7614, 0.7867, 0.5317], ["Hf", "1a", 0.7819, 0.5367, 0.8233], ["Hf", "1a", 0.9604, 0.7484, 0.2815], ["O", "1a", 0.0176, 0.5163, 0.2604], ["O", "1a", 0.2032, 0.2513, 0.2644], ["O", "1a", 0.2937, 0.3209, 0.8064], ["O", "1a", 0.4962, 0.0143, 0.3146], ["O", "1a", 0.5102, 0.8214, 0.5187], ["O", "1a", 0.713, 0.2944, 0.2717], ["O", "1a", 0.7339, 0.74, 0.7622], ["O", "1a", 0.7861, 0.2765, 0.8027], ["N", "1a", 0.0071, 0.5563, 0.7633], ["N", "1a", 0.0182, 0.7979, 0.0791], ["N", "1a", 0.2151, 0.0132, 0.4887], ["N", "1a", 0.2335, 0.5436, 0.0713], ["N", "1a", 0.2685, 0.0314, 0.0096], ["N", "1a", 0.2846, 0.5588, 0.5775], ["N", "1a", 0.4757, 0.7737, 0.9913], ["N", "1a", 0.4797, 0.0464, 0.8064], ["N", "1a", 0.5221, 0.5122, 0.3037], ["N", "1a", 0.523, 0.3298, 0.5693], ["N", "1a", 0.6985, 0.5041, 0.0214], ["N", "1a", 0.7604, 0.8285, 0.3087], ["N", "1a", 0.8016, 0.0632, 0.0527], ["N", "1a", 0.9726, 0.0566, 0.7723], ["N", "1a", 0.9774, 0.239, 0.5027], ["N", "1a", 0.9878, 0.7477, 0.5466]], "relaxed_in": "r²SCAN", "starting_structure": "a calculated one from the Materials Project"}, "values": {"electron_mass_mₑ": 0.72, "electron_masses_by_direction_mₑ": {"at 18° from [110]": 0.66, "at 6° from [1−11]": 0.73, "at 12° from [011]": 0.79}, "electron_density_of_states_mass_mₑ": 0.71, "effective_density_of_conduction_states_at_300_K_per_cm3": 1.5e+19, "conduction_bottom_at": "Γ", "distance_to_the_next_conduction_band_eV": 0.52, "hole_mass_mₑ": 2.0, "hole_masses_by_direction_mₑ": {"at 5° from [110]": 1.0, "at 10° from the normal to the ab plane": 3.1, "at 11° from [1−10]": 4.6}, "hole_density_of_states_mass_mₑ": 3.6, "effective_density_of_valence_states_at_300_K_per_cm3": 1.7e+20, "valence_top_at": "near k = (−0.43, 0.5, 0.33)", "distance_to_the_next_valence_band_eV": 0.03}, "ground_state": {"method": "r²SCAN", "program": "dft", "energy_above_hull_meV_per_atom": 9, "magnetic_order": "none"}, "notes_on_the_results": {"notes": ["The remaining notes are on the crystal's structure and ground state.", "The crystal lies 9 meV per atom above another structure of this formula, one from the Materials Project in space group P1 too but with its atoms arranged differently."]}, "run_times": {"this_property": ["r²SCAN single point with band energies, 6 runs (40 atoms, 3×3×3 k-mesh): from 38 s (bands at 1 k-point) to 8.9 min (bands at 320 k-points) on 16 vCPUs (Intel Xeon), summing to 31 min.", "BoltzTraP2, band interpolation and Boltzmann transport (40 atoms, 6 bands, 573 irreducible k-points): 5 s on 4 vCPUs (AMD EPYC).", "Together these used 8.2 vCPU-hours."]}}